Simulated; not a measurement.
{"formula": "Zr6FeGe2", "space_group": "P-62m", "property": "optical response and colour of a metal", "method": {"name": "r²SCAN", "program": "dft", "known_error": "In our tests on 21 metals, its reflectance near 633 nm missed the measured one by 4 percentage points in the median, but by 19 to 28 in copper, TiN and AuAl₂, and in an earlier test by 38 in VN."}, "notes": ["The spectrum is that of independent particles, without local fields or spin–orbit coupling. The free electrons' damping isn't calculated, but taken as 0.1 eV. The transitions between bands are smeared by 0.1 eV, and their lifetimes, which would smooth peaks and dips, are left out.", "A reflectance is a flat surface's at normal incidence, and the colour is that of its mirror reflection in daylight. They and ε are means over polarisations. The film is free-standing and has that mean ε, and the sunlight is AM1.5G. The sphere is far smaller than the wavelength, and a value for a range is a mean over photon energy.", "These are the figures of the magnetic order that is given, and can change much with that order. The plasma energy and colour can be far off if the moments are false.", "The lowest plasmon is taken as the first energy at which ε₁ rises through zero with an ε₂ under 2, or under 5 if that zero is sharp. The strongest peak of energy loss can lie far higher. Over 8 eV ε₁ often grazes zero, so the plasmon can be many eV wide, and another zero could have counted. Its energy hasn't been tested against measurement.", "The remaining notes are on the crystal's structure and ground state.", "r²SCAN puts the magnetic metals Cr, Fe and Co too low in energy beside many of their compounds, so one that has been made can seem unstable, most of all where that element is among its competing phases.", "r²SCAN can give a metal moments that are too large, or that the real one lacks, and can choose the wrong order."], "caution": "The crystal's structure or ground state is in some doubt; see the notes after the results.", "values": {"unscreened_plasma_energy_of_free_electrons_eV": 2.73, "least_unscreened_plasma_energy_over_polarisations_eV": 2.18, "polarisation_of_plasmon_and_onset": "along c", "lowest_plasmon_eV": 17.13, "interband_onset_eV": null, "reflectance_percent": {"450 nm": 48, "550 nm": 52, "633 nm": 54, "650 nm": 55}, "permittivity_at_633_nm": {"ε1": -0.16, "ε2": 20}, "interband_ε2": {"0.5 eV": 86, "0.75 eV": 57, "1 eV": 34, "1.25 eV": 28, "1.5 eV": 25, "2 eV": 19, "3 eV": 13, "5 eV": 10}, "plasmonic_quality_−ε1/ε2_at_633_nm": 0.01, "colour_CIELAB": {"L*": 77, "a*": 0, "b*": 4, "C*": 4}, "sunlight_absorbed_by_an_opaque_piece_percent": 43, "daylight_through_a_10_nm_film_percent": 24, "width_of_hyperbolic_range_eV": 0.0, "absorption_of_a_small_sphere_in_water_um2_per_um3": {"400 to 700 nm": 15, "700 to 1350 nm": 5.2}, "mean_interband_ε2_from_800_to_2500_nm": 43}, "structure": {"cell": {"a": 7.473, "c": 3.71}, "sites": [["Zr", "3f", 0.4111, 0, 0], ["Zr", "3g", 0.7525, 0, 0.5], ["Fe", "1a", 0, 0, 0], ["Ge", "2d", "1/3", "2/3", 0.5]], "relaxed_in": "r²SCAN", "starting_structure": "a calculated one from the Alexandria database"}, "ground_state": {"method": "r²SCAN", "program": "dft", "energy_above_hull_meV_per_atom": 68, "magnetic_order": "ferromagnetic", "kind_of_order_is_decided_in_this_method": false}, "notes_on_the_results": {"notes": ["The free electrons' plasma energy is 2.73 eV (2.2 across c and 3.6 along c). The plasmon is given for light polarised along c, where the crystal conducts best. That polarisation's ε₁ first rises through zero at 1.38 eV, but with an ε₂ of 20 that is too damped to count as a plasmon. The lowest zero that is sharp, or has little loss, is the plasmon at 17.13 eV.", "For light polarised along c, the ε₂ of the transitions between bands is already over 1 at 0.3 eV, the lowest energy that is looked at, so no onset is given. A clear window, in which it stays under 1 just above the plasmon, is looked for only where the plasmon lies under 5 eV.", "At 633 nm, by axis, ε is 1.0 + 21i across c and −2.6 + 19i along c. Depending on the polarisation, it reflects 53% across c and 56% along c, a contrast of 2 points by the unrounded values.", "The absorption of a small sphere of it in water has no strong, clear peak between 0.5 and 5 eV, but rises to 50 μm² per μm³ by 5 eV. The sphere's plasmon needs ε₁ near −3.5 and a small ε₂.", "From 1.71 eV to 2.50 eV, ε₁ is negative for one polarisation and positive for another, and that is the widest of several such stretches. But to count as hyperbolic it has to be larger in size than ε₂ in both, and no such range is 0.05 eV wide. Within that stretch it comes nearest at 2.19 eV, where ε is 2.0 + 20i across c and −1.9 + 17i along c.", "The remaining notes are on the crystal's structure and ground state.", "The magnetic order is undecided, since the lowest states are too close to rank with confidence."]}, "run_times": {"this_property": ["r²SCAN single point with independent-particle optics (9 atoms, 624 k-points, 148 bands, k·p interpolation between the k-points, spin-polarised): 4.0 min on 4 vCPUs (AMD EPYC)."]}}